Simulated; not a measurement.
{"material": "Pt(111) on PbO(001) (litharge structure)", "family": "metal films on oxides and halides", "design": {"metal": "Pt(111)", "substrate": "PbO(001)"}, "interface": "Pt(111) on PbO(001) (litharge structure)", "metal_structure": "fcc", "model": "A clean film on a clean face, at 0 K. It is strained to a common cell with at least six of its atoms to a layer, and never to a smaller one or a multiple of that, even where the two lattices match, so it usually meets the face at many different sites. The work of adhesion is the work to part them, or twice the metal's surface energy if that is less. The contact angle follows from it by the Young–Dupré equation.", "method": "r²SCAN+rVV10 with PAW at 450 eV, in the DFT code. The learned potential PET-MAD searched for the face's reconstruction and the film's placing, and DFT relaxed the lowest that it found, with the ceramic's lower half held and the film's outer layers rigid. There is no dipole correction. Each material's crystal and surface energy, and an insulator's band edges, were calculated once beforehand, and aren't among this design's timed runs.", "check_against_measurements": {"summary": "The work of adhesion was compared with published wetting, mostly read at second hand (Harding 1970, Ogino 1973, Li 1992, Gladkikh 2015, and others). Nearly all is of liquid drops, whose works were divided by 0.78, the median ratio of the liquids' measured tensions to the calculated surface energies. On 46 pairs, changes were 0.73 J/m² off, against 0.84 for predicting none, but changes of substrate alone were no better than predicting none, and Fe, Co and Ni on silica came out about 1 J/m² too low. So the least change is supported only for a change of metal. A single contact angle, fitted to all pairs, does better, at 0.60. Pairs that reacted in the laboratory were left out, though some are allowed here, such as Ti on MgO. The angle was not scored, and the height and the barrier are unchecked. Three pairs that were found later, on Y₂O₃ and BaTiO₃, were missed by 0.4 to 0.6 J/m², and leave those figures nearly as they are. Only 16 of the listed crystals were compared, so the rest are unchecked, as are films of Sb, Bi and compounds.", "properties": {"work of adhesion": {"bar": "missed, with an error in a change of 0.73 J/m² where at most 0.45 was allowed, and 73% of signs right where 80% were needed", "least_change_taken_as_resolved": "0.8 J/m²"}}, "failed": {"a work of adhesion's change between two substrates": "an error in a change of 0.68 J/m², against a bar of 0.45 and 0.60 for predicting no change"}}, "warnings": ["A barrier below about 1 eV may be no barrier at all, since r²SCAN's Fermi level stops near its own conduction edge, which lies up to 0.8 eV below HSE06's.", "There is no spin–orbit coupling, which weakens the bonds of metallic bismuth, and lowers the conduction edge of a compound of lead or bismuth."], "work_of_adhesion_J_per_m2": 1.24, "work_to_part_J_per_m2": 1.24, "work_to_part_before_sides_relax_J_per_m2": 1.27, "work_to_part_by_PET_MAD_J_per_m2": 0.74, "given_back_as_sides_relax_J_per_m2": {"film": 0.01, "ceramic": 0.02}, "contact_angle_degrees": 114, "metal_surface_energy_J_per_m2": 2.1, "ceramic_surface_energy_mean_of_both_faces_J_per_m2": 0.19, "first_layer_above_highest_ceramic_atom_angstrom": 2.47, "first_layer_to_nearest_ceramic_atom": {"Pt–Pb": {"least_angstrom": 2.67, "mean_angstrom": 2.99, "film_atoms": 12, "film_atoms_near_the_least": 7, "near_means_within_angstrom": 0.35}, "Pt–O": {"least_angstrom": 3.73, "mean_angstrom": 3.86, "film_atoms": 12, "film_atoms_near_the_least": 12, "near_means_within_angstrom": 0.35}}, "in_the_top_angstrom_of_a_cell_of_the_bare_face": "1 Pb", "area_angstrom2": 79.2, "film_principal_strains": [0.0135, -0.0247], "angle_as_laid_between_film_shortest_in_plane_bond_and_face_shortest_repeat_degrees": 14.0, "k_mesh": [5, 2, 1], "electron_barrier_with_HSE06_edges_eV": 0.94, "ceramic_HSE06_gap_on_its_mesh_eV": 1.89, "barrier_range_over_the_middle_atoms_eV": 0.19, "barrier_definition": "The bulk's HSE06 conduction edge, lined up on the electrostatic potential at the slab's middle atoms, less the slab's r²SCAN+rVV10 Fermi level. The range is the span of those atoms' line-ups. That span is between single sites of a thin, relaxed slab, and isn't the mean's error. In 173 test designs the innermost atoms alone moved the mean by at most about 0.25 eV.", "bulk_HSE06_and_r2SCAN_edges_seconds_on_16_CPUs": 52, "crystals": ["PbO is indexed in P4/nmm, with a = 3.979 Å, c = 5.008 Å, as DFT relaxed it. It started from the Crystallography Open Database's entry 9012701, which PET-MAD relaxed first."], "structure_relaxed_by_PET_MAD": {"cell_angstrom": [[3.979, 3.979, 0.0], [-11.937, 7.958, 0.0], [0.0, 0.0, 28.134]], "elements": ["Pb", "Pb", "Pb", "Pb", "Pb", "O", "O", "O", "O", "O", "O", "O", "O", "O", "O", "Pb", "Pb", "Pb", "Pb", "Pb", "Pb", "Pb", "Pb", "Pb", "Pb", "O", "O", "O", "O", "O", "O", "O", "O", "O", "O", "Pb", "Pb", "Pb", "Pb", "Pb", "Pt", "Pt", "Pt", "Pt", "Pt", "Pt", "Pt", "Pt", "Pt", "Pt", "Pt", "Pt", "Pt", "Pt", "Pt", "Pt", "Pt", "Pt", "Pt", "Pt", "Pt", "Pt", "Pt", "Pt", "Pt", "Pt", "Pt", "Pt", "Pt", "Pt", "Pt", "Pt", "Pt", "Pt", "Pt", "Pt", "Pt", "Pt", "Pt", "Pt", "Pt", "Pt", "Pt", "Pt", "Pt", "Pt", "Pt", "Pt"], "positions_angstrom": [[-7.959, 9.948, 5.5], [-3.98, 5.969, 5.5], [-7.959, 5.969, 5.5], [-0.001, 1.99, 5.5], [-0.001, 5.969, 5.5], [-7.96, 7.96, 6.695], [-3.981, 3.981, 6.695], [-3.981, 7.96, 6.695], [-0.002, 0.002, 6.695], [-0.002, 3.981, 6.695], [-5.97, 9.948, 6.697], [-1.992, 5.97, 6.697], [-5.97, 5.97, 6.697], [1.987, 1.991, 6.697], [-1.992, 1.991, 6.697], [-5.968, 7.958, 7.889], [-1.99, 3.979, 7.889], [-5.968, 3.979, 7.889], [-9.947, 7.958, 7.889], [1.989, 3.979, 7.889], [-7.952, 9.937, 10.856], [-3.963, 5.956, 10.9], [-7.931, 5.96, 10.875], [0.0, 1.999, 10.866], [-0.001, 5.975, 10.894], [-7.944, 7.952, 12.022], [-3.96, 3.977, 12.104], [-3.97, 7.952, 12.1], [3.99, 3.978, 12.066], [-0.002, 3.98, 12.054], [-5.955, 9.945, 12.07], [-1.982, 5.976, 12.1], [-5.954, 5.958, 12.071], [1.992, 1.987, 12.013], [-1.987, 1.982, 12.094], [-5.944, 7.957, 13.225], [-1.988, 3.978, 13.277], [-1.98, 7.944, 13.282], [-9.952, 7.946, 13.206], [1.994, 3.986, 13.216], [1.232, 5.838, 15.746], [-6.065, 15.121, 15.752], [-1.42, 6.496, 15.717], [3.222, 7.822, 15.732], [-8.06, 13.128, 15.752], [-4.74, 9.809, 15.744], [-0.096, 11.138, 15.734], [0.561, 8.484, 15.741], [-7.384, 10.486, 15.74], [-2.762, 11.805, 15.761], [-2.083, 9.163, 15.75], [-5.406, 12.475, 15.754], [1.682, 7.38, 18.101], [-9.592, 12.693, 18.103], [-0.959, 8.045, 18.089], [-0.316, 5.4, 18.057], [-7.603, 14.69, 18.054], [-4.274, 11.367, 18.062], [-3.621, 8.711, 18.085], [1.017, 10.037, 18.074], [-6.94, 12.028, 18.101], [-6.277, 9.374, 18.092], [-1.631, 10.685, 18.076], [-4.956, 14.011, 18.046], [2.137, 8.932, 20.368], [2.8, 6.279, 20.368], [-0.516, 9.595, 20.368], [0.147, 6.942, 20.368], [0.81, 4.29, 20.368], [-3.832, 12.911, 20.368], [-3.169, 10.258, 20.368], [-2.506, 7.606, 20.368], [-6.484, 13.574, 20.368], [-5.821, 10.921, 20.368], [-5.158, 8.269, 20.368], [-8.474, 11.584, 20.368], [1.252, 5.837, 22.634], [-6.042, 15.121, 22.634], [-1.4, 6.5, 22.634], [3.242, 7.826, 22.634], [-8.032, 13.132, 22.634], [-4.716, 9.816, 22.634], [-0.074, 11.142, 22.634], [0.589, 8.49, 22.634], [-7.368, 10.479, 22.634], [-2.726, 11.805, 22.634], [-2.063, 9.153, 22.634], [-5.379, 12.469, 22.634]]}, "structure_relaxed_by_DFT": {"cell_angstrom": [[3.979, 3.979, 0.0], [-11.937, 7.958, 0.0], [0.0, 0.0, 28.134]], "elements": ["Pb", "Pb", "Pb", "Pb", "Pb", "O", "O", "O", "O", "O", "O", "O", "O", "O", "O", "Pb", "Pb", "Pb", "Pb", "Pb", "Pb", "Pb", "Pb", "Pb", "Pb", "O", "O", "O", "O", "O", "O", "O", "O", "O", "O", "Pb", "Pb", "Pb", "Pb", "Pb", "Pt", "Pt", "Pt", "Pt", "Pt", "Pt", "Pt", "Pt", "Pt", "Pt", "Pt", "Pt", "Pt", "Pt", "Pt", "Pt", "Pt", "Pt", "Pt", "Pt", "Pt", "Pt", "Pt", "Pt", "Pt", "Pt", "Pt", "Pt", "Pt", "Pt", "Pt", "Pt", "Pt", "Pt", "Pt", "Pt", "Pt", "Pt", "Pt", "Pt", "Pt", "Pt", "Pt", "Pt", "Pt", "Pt", "Pt", "Pt"], "positions_angstrom": [[-7.959, 9.948, 5.5], [-3.98, 5.969, 5.5], [-7.959, 5.969, 5.5], [-0.001, 1.99, 5.5], [-0.001, 5.969, 5.5], [-7.96, 7.96, 6.695], [-3.981, 3.981, 6.695], [-3.981, 7.96, 6.695], [-0.002, 0.002, 6.695], [-0.002, 3.981, 6.695], [-5.97, 9.948, 6.697], [-1.992, 5.97, 6.697], [-5.97, 5.97, 6.697], [1.987, 1.991, 6.697], [-1.992, 1.991, 6.697], [-5.968, 7.958, 7.889], [-1.99, 3.979, 7.889], [-5.968, 3.979, 7.889], [-9.947, 7.958, 7.889], [1.989, 3.979, 7.889], [-7.949, 9.945, 10.815], [-3.971, 5.952, 10.866], [-7.937, 5.957, 10.836], [-0.004, 1.999, 10.831], [-0.008, 5.97, 10.862], [-7.944, 7.957, 11.977], [-3.966, 3.971, 12.069], [-3.981, 7.949, 12.064], [3.991, 3.981, 12.032], [-0.008, 3.976, 12.025], [-5.955, 9.951, 12.034], [-1.989, 5.973, 12.066], [-5.962, 5.952, 12.036], [1.995, 1.992, 11.972], [-1.99, 1.976, 12.059], [-5.952, 7.955, 13.2], [-1.997, 3.973, 13.263], [-1.986, 7.939, 13.265], [-9.945, 7.954, 13.183], [1.991, 3.984, 13.195], [1.232, 5.856, 15.737], [-6.058, 15.137, 15.747], [-1.417, 6.522, 15.71], [3.223, 7.844, 15.728], [-8.061, 13.147, 15.754], [-4.739, 9.822, 15.746], [-0.092, 11.159, 15.722], [0.573, 8.509, 15.728], [-7.378, 10.507, 15.732], [-2.748, 11.822, 15.754], [-2.081, 9.172, 15.739], [-5.399, 12.484, 15.742], [1.68, 7.386, 18.072], [-9.592, 12.697, 18.075], [-0.963, 8.052, 18.063], [-0.316, 5.403, 18.037], [-7.605, 14.692, 18.044], [-4.281, 11.372, 18.048], [-3.62, 8.708, 18.06], [1.02, 10.041, 18.047], [-6.938, 12.028, 18.072], [-6.273, 9.377, 18.067], [-1.635, 10.696, 18.055], [-4.956, 14.02, 18.036], [2.136, 8.922, 20.325], [2.799, 6.27, 20.325], [-0.517, 9.585, 20.325], [0.146, 6.933, 20.325], [0.81, 4.28, 20.325], [-3.832, 12.901, 20.325], [-3.169, 10.248, 20.325], [-2.506, 7.596, 20.325], [-6.485, 13.564, 20.325], [-5.822, 10.912, 20.325], [-5.159, 8.259, 20.325], [-8.474, 11.575, 20.325], [1.252, 5.827, 22.592], [-6.043, 15.111, 22.592], [-1.401, 6.49, 22.592], [3.241, 7.817, 22.592], [-8.032, 13.122, 22.592], [-4.716, 9.806, 22.592], [-0.074, 11.133, 22.592], [0.589, 8.48, 22.592], [-7.369, 10.469, 22.592], [-2.727, 11.796, 22.592], [-2.064, 9.143, 22.592], [-5.38, 12.459, 22.592]]}, "notes_on_the_results": {"warnings": ["The ceramic's top, from which the height is taken, is at its highest Pb, and 0.34 Å above the bare face's. Of the atoms in its outer 1 Å, 5 of 5 Pb have risen by 0.26 to 0.34 Å and 10 of 10 O have risen by 0.24 to 0.33 Å.", "The ceramic itself would cleave for less than the work of adhesion, at 0.38 J/m²."]}, "run_times": ["search of a film's placings with PET-MAD (88 atoms): 45 s on 16 vCPUs (AMD EPYC).", "r²SCAN+rVV10 relaxation of a slab, 5 runs (40 to 88 atoms): 47 to 228 s each on 16 vCPUs (AMD EPYC, Intel Xeon).", "r²SCAN+rVV10 levels of a slab (88 atoms): 66 s on 16 vCPUs (AMD EPYC)."]}